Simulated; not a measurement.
{"material": "amorphous Si₇₇Y₂₃ oxide", "nominal_atomic_percent": {"O": 65.34, "Si": 26.69, "Y": 7.97}, "how_its_cells_were_made": "The learned potential PET-MAD-S 1.6 cooled 6 melts of about 100 atoms (starting temperature 4000 to 4400 K) at 88 to 96 K/ps, with its pressure corrected to DFT's, to 45% of their starting temperature, and then to 300 K in a few ps. VASP, in r²SCAN+rVV10 without spin, then relaxed each glass's atoms and volume at 0 K. Springs kept the hot anions from pairing. So fast a quench leaves more disorder than a real glass has, and the composition may really crystallise or unmix.", "cell": "Number 5 of 6. One cell's values scatter about the glass's.", "atoms_in_the_cell": {"O": 66, "Si": 27, "Y": 8}, "structure": {"method": "A learned potential's quench, last relaxed in r²SCAN+rVV10 by our DFT code.", "cubic_cell_side_angstrom": 11.357, "positions_angstrom": {"O": [[9.25, 1.16, 1.01], [10.13, 7.39, 2.31], [3.02, 6.51, 6.51], [0.23, 2.98, 0.24], [7.77, 8.97, 4.55], [0.38, 3.18, 8.95], [6.71, 7.35, 6.3], [9.75, 9.85, 2.53], [6.25, 0.32, 7.62], [7.65, 6.5, 8.69], [4.68, 1.25, 9.9], [6.79, 1.22, 11.3], [9.74, 9.44, 9.2], [1.91, 9.33, 7.14], [0.1, 5.14, 1.77], [8.27, 10.26, 11.33], [5.98, 10.59, 5.21], [4.25, 8.55, 7.77], [1.38, 3.14, 6.47], [3.89, 10.94, 6.59], [4.64, 11.32, 0.94], [10.45, 5.42, 4.09], [2.95, 6.69, 9.18], [9.34, 7.19, 5.87], [6.64, 7.17, 2.5], [8.41, 7.79, 11.17], [9.81, 0.17, 7.4], [5.12, 6.08, 7.95], [4.54, 2.57, 0.8], [10.8, 9.27, 6.7], [2.34, 5.44, 4.19], [5.43, 9.52, 2.73], [10.44, 1.77, 5.22], [0.69, 0.29, 2.69], [1.36, 5.07, 10.5], [3.96, 4.74, 10.69], [3.75, 3.21, 4.07], [3.19, 10.58, 9.11], [4.56, 0.89, 3.26], [0.95, 7.53, 5.36], [3.34, 7.96, 4.31], [2.93, 10.53, 2.67], [8.5, 0.21, 5.17], [10.67, 9.01, 0.22], [4.03, 4.8, 1.98], [8.69, 0.89, 9.7], [1.54, 3.11, 2.55], [2.77, 4.17, 8.46], [2.46, 1.61, 8.36], [5.0, 5.59, 4.18], [8.29, 9.35, 7.07], [2.34, 0.96, 10.98], [5.23, 1.71, 5.64], [7.52, 11.05, 2.93], [9.59, 4.6, 6.46], [1.1, 10.1, 4.76], [10.12, 4.86, 10.36], [7.01, 4.72, 6.81], [0.92, 8.96, 2.35], [7.93, 5.52, 4.48], [8.08, 3.75, 8.89], [6.33, 2.91, 3.43], [8.81, 5.24, 1.71], [8.35, 2.31, 6.85], [6.29, 4.59, 0.49], [10.44, 2.9, 2.78]], "Si": [[2.43, 6.89, 5.05], [5.34, 0.25, 6.34], [3.8, 6.98, 7.84], [9.35, 1.16, 6.21], [0.16, 3.51, 1.76], [1.71, 3.02, 8.01], [4.54, 10.8, 2.51], [7.41, 10.61, 4.45], [10.75, 8.81, 1.84], [8.34, 3.92, 7.31], [1.39, 10.26, 3.18], [9.28, 5.68, 5.24], [10.13, 5.78, 2.43], [3.75, 4.77, 3.61], [0.85, 9.05, 5.97], [8.38, 0.56, 11.22], [5.08, 2.23, 4.11], [3.07, 0.77, 9.59], [4.73, 4.23, 0.62], [2.74, 5.18, 9.72], [6.66, 6.16, 7.51], [0.1, 4.04, 10.31], [3.32, 9.87, 7.67], [9.29, 9.06, 10.71], [9.69, 9.93, 7.67], [8.09, 8.19, 5.99], [5.2, 1.23, 0.1]], "Y": [[0.42, 3.45, 4.66], [5.46, 7.74, 4.2], [2.41, 1.36, 1.67], [7.01, 1.78, 8.9], [8.17, 5.55, 10.62], [7.62, 8.93, 1.9], [6.87, 4.96, 2.76], [9.75, 0.74, 2.99]]}}, "density": {"method": "The volume that VASP's r²SCAN+rVV10 gave after the learned potential's quench.", "known_error": "It was 4% from the measured density (root mean square) in 45 oxide glasses and dense films.", "g_per_cm3": 2.86}, "thermal_conductivity": {"method": "Calculated by the harmonic theory of Allen and Feldman, in r²SCAN+rVV10 without spin, by our plane-wave PAW DFT code. That relaxed the cell's atoms again at its volume, to 0.003 eV/Å, and found its force constants by perturbation theory, at 500 eV and Γ. They were interpolated to 4×4×4 wavevectors, with the long-ranged forces of the Born charges. A mode's diffusivity sums its couplings to the others by the heat flux, and we gave that sum's delta function a Gaussian's standard deviation of 1.4 meV, which is four spacings of the lower half of the modes. The modes have Bose–Einstein statistics, and the structure is frozen at every temperature. Anharmonicity, the long free paths of sound waves, any electrons' heat and a film's interfaces are left out.", "known_error": "It usually reads low, and it failed its check on films. For about 55 bulk oxide glasses at room temperature, it gave a median 0.8 of the measured value, and 0.65 to 1.1 for eight in ten. About a quarter of those were measured as diffusivities, which we multiplied by our own heat capacities. For 19 oxide and nitride films the median was 0.8 too, but that range was 0.5 to 1.6, and it predicted the changes between one laboratory's films no better than assuming none. In–Zn and In–Ga–Zn oxides read 0.45 to 0.75, and no oxide of Hf or Zr could be checked. Other temperatures are nearly unchecked, and the cold values can be much lower still, as Si₃N₄'s was at 100 K.", "cautions": ["Some of these results are doubtful; see the notes after them."], "at_300_k_w_per_m_k": 0.761, "along_x_y_and_z_at_300_k_w_per_m_k": [0.68, 0.817, 0.786], "by_temperature_w_per_m_k": {"100 K": 0.404, "150 K": 0.544, "200 K": 0.641, "250 K": 0.709, "300 K": 0.761, "400 K": 0.832, "500 K": 0.876, "600 K": 0.905}, "notes_on_the_results": {"cautions": ["In this cell, some interpolated modes away from Γ are imaginary, and are left out."]}}, "dielectric_response": {"method": "Perturbation theory in r²SCAN+rVV10 by our DFT code, on a shifted 2×2×2 mesh, with the ions' part from the harmonic modes at Γ. One soft mode can dominate that part in a cell.", "known_error": "These weren't themselves checked against measurements. In 356 oxide cells both constants were a median 2% above those of a method in VASP, whose static constant erred by about 25% against measured oxides. That one was 1.6 to 1.8 times too high for five of nine films with much La or Zr, and only 0.4 to 0.6 of the four highest measured constants, those of Nb₂O₅, SrTa₂O₆, LaLuO₃ and a bismuth borate.", "electronic_dielectric_constant": 2.49, "static_dielectric_constant": 6.66, "mean_born_charges_e": {"O": -1.75, "Si": 3.23, "Y": 3.53}}, "run_times": ["r²SCAN+rVV10 relaxation, perturbation theory with a field and Allen–Feldman sums in our DFT code (101 atoms): 595 s on 16 vCPUs (AMD EPYC)."]}